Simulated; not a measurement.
{"formula": "Y12Ni6Au", "space_group": "Im-3", "property": "Bader charges", "method": {"name": "r²SCAN, with Bader's analysis of the density", "program": "our DFT code", "known_error": "In our tests on over 100 crystals, our DFT code's and VASP's mean charges of an element differed by 0.01 e in the median, and by about 0.3 e at most, in perchlorates, where our DFT code's match a calculation with all the electrons."}, "notes": ["A Bader charge is not an oxidation state: in a salt it's usually smaller, and in an alloy it also counts how the atoms share the space.", "Our own script averages the atoms' charges, and gives any maximum of the density on a bond between two like atoms of a non-metal or metalloid to those atoms.", "Electrons between the atoms, as in an electride, count as an atom's unless the density has a maximum there.", "The values leave out spin–orbit coupling."], "caution": "The crystal's structure or ground state is in some doubt; see the notes after the results.", "values": {"mean_charges_e": {"Y": 1.25, "Ni": -1.82, "Au": -2.69}, "mean_basin_volumes_Å3": {"Y": 19.8, "Ni": 25.4, "Au": 44.3}, "electrons_outside_the_atoms_per_formula_unit": 1.36}, "structure": {"cell": {"a": 9.646}, "sites": [["Y", "24g", 0, 0.1864, 0.3009], ["Ni", "12e", 0.1225, 0, 0.5], ["Au", "2a", 0, 0, 0]], "relaxed_in": "r²SCAN", "starting_structure": "a calculated one from the Alexandria database"}, "ground_state": {"method": "r²SCAN", "program": "our DFT code", "energy_above_hull_meV_per_atom": 30, "magnetic_order": "ferromagnetic", "kind_of_order_is_decided_in_this_method": false}, "notes_on_the_results": {"notes": ["The density has maxima away from the nuclei, whose 1.36 electrons per formula unit belong to no atom.", "The basins leave out 3% of the cell, where the density is under 0.001 electrons per bohr³ or belongs to no atom.", "The remaining notes are on the crystal's structure and ground state.", "The magnetic order is undecided, since the lowest states are too close to rank with confidence. DFT often gives a metal weak moments that the real one lacks, so this one's may not be real."]}, "run_times": {"this_property": ["Our DFT code, r²SCAN single point with Bader charges (19 atoms, 6×6×6 k-mesh, spin-polarised): 1.8 min on 16 vCPUs (Intel Xeon)."]}}